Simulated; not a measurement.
{"formula": "Tl3Cu2MnBr9", "space_group": "P-3m1", "property": "magnetic ground state among collinear orders", "method": {"name": "r²SCAN+U+rVV10 (U = 1.7 eV on Mn)", "program": "dft", "known_error": "On oxides and halides with a U in our tests, it told rightly whether a magnet has a net moment or is an antiferromagnet in 158 of 184, missed measured ordered moments by 0.3 μB on average, and gave an order to 10 of 11 that really have none. Its competing phases and elements may have used any of our builds. Put on one zero, their energies agreed within 0.13 meV per atom in nine of ten, but about one magnetic run in fifty ended in another state."}, "notes": ["The moments are spins alone, and a site's is that within a sphere whose radius is about 0.4 of its atom's shortest bond.", "A label such as Br1 counts that element's sites, in the structure's order.", "The values with spin–orbit coupling rest on a further run, with no atom moved and the spins started along c. All the others leave it out.", "r²SCAN binds monovalent Cu in halides too weakly against divalent Cu and the metal, by 0.3 to 0.5 eV for each Cu atom in our tests against measurement. So it makes the real CuCl, CuBr and CuI unstable, and halides with less Cu too stable."], "caution": "Some of these results are doubtful; see the notes after them.", "structure": {"cell": {"a": 7.238, "c": 8.886}, "sites": [["Tl", "1a", 0, 0, 0], ["Tl", "2d", "1/3", "2/3", 0.3255], ["Cu", "2d", "1/3", "2/3", 0.8393], ["Mn", "1b", 0, 0, 0.5], ["Br", "3e", 0.5, 0, 0], ["Br", "6i", 0.1685, 0.8315, 0.6694]], "relaxed_in": "r²SCAN+U+rVV10 (U = 1.7 eV on Mn)", "starting_structure": "a calculated one from the Alexandria database"}, "values": {"magnetic_order": "antiferromagnetic", "kind_of_order_is_decided_in_this_method": true, "net_moment_μB_per_formula_unit": 0.0, "site_moments_μB": {"Cu": [0.41, -0.41, 0.25, -0.25], "Mn": [4.31, -4.31], "Br1": [0.1, -0.1, 0.0], "Br2": [0.04, -0.04]}, "with_spin_orbit": {"sizes_of_spin_moments_μB": {"Cu": {"from": 0.25, "to": 0.4}, "Mn": 4.31}}, "without_it_on_the_same_k_points": {"sizes_of_spin_moments_μB": {"Cu": {"from": 0.25, "to": 0.4}, "Mn": 4.31}}, "list_of_orders": [{"order": "the ground state's order (spins opposed in none of the Mn–Mn pairs at 7.25 Å and half at 8.86 Å)", "energy_meV_per_magnetic_atom": -6.2}, {"order": "parallel spins on Mn with Cu opposed", "energy_meV_per_magnetic_atom": 0}, {"order": "spins opposed in none of the Mn–Mn pairs at 7.25 Å and all at 8.86 Å", "energy_meV_per_magnetic_atom": 37}, {"order": "spins opposed in 2/3 of the Mn–Mn pairs at 7.25 Å and none at 8.86 Å (0.2 μB on Cu)", "energy_meV_per_magnetic_atom": 65}]}, "ground_state": {"method": "r²SCAN+U+rVV10", "program": "dft", "energy_above_hull_meV_per_atom": 39}, "notes_on_the_results": {"notes": ["By their coarse meshes of k-points, the list's energies can be several meV off.", "Spins are parallel out to 7.24 Å, and opposed in half of the Mn–Mn pairs at 8.89 Å and in half at 11.46 Å. The spins form (001) layers 8.9 Å apart, two up and two down. The pairs that Br bridges at over 140° are Cu–Br–Cu at 5.06 Å (180°), half opposed; and Cu–Br–Mn at 5.15 Å (179°), all opposed.", "This is the lowest state found from ten collinear starts. The list's distances and energies, per Mn, are from rougher runs with fewer k-points, on the structure relaxed from parallel spins. With the two compared states relaxed and with the full k-points, this state lies 6.7 meV per Mn below the state whose large Mn spins are parallel. The list leaves out further states, from +85 up.", "In its magnetic order, a distortion shifts atoms by up to 0.04 Å, which is averaged out in the structure that is given.", "The electrons with a U may settle in several states, and this is the lowest that a search found in this cell.", "The ground state's Fermi level lies about 0.9 eV below a gap of about 1.5 eV, with 8 holes between them for every 60 atoms.", "The crystal comes out as a metal with its U, which suits insulators: a U favours moments, and an order of charges or orbitals that would open a gap can be missed."]}}